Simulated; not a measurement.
{"formula": "HfTi2AlN", "space_group": "P4/mmm", "property": "magnetic ground state among collinear orders", "method": {"name": "r²SCAN", "program": "dft", "known_error": "On metals with no moment on V to Ni or in an f shell in our tests, it told rightly whether a magnet has a net moment or is an antiferromagnet in 4 of 7, gave moments to 7 of 18 that have no magnetic order, and made weak magnets' moments several times too large. Its competing phases and elements may have used any of our builds. Put on one zero, their energies agreed within 0.13 meV per atom in nine of ten, but about one magnetic run in fifty ended in another state."}, "notes": ["The moments are spins alone, and a site's is that within a sphere whose radius is about 0.4 of its atom's shortest bond.", "The values with spin–orbit coupling rest on a further run, with no atom moved and the spins started along c. All the others leave it out."], "caution": "Some of these results are doubtful; see the notes after them.", "values": {"magnetic_order": "antiferromagnetic", "kind_of_order_is_decided_in_this_method": true, "net_moment_μB_per_formula_unit": 0.0, "site_moments_μB": {"Ti": [0.21, -0.21]}, "with_spin_orbit": {"sizes_of_spin_moments_μB": {"Ti": 0.22}}, "without_it_on_the_same_k_points": {"sizes_of_spin_moments_μB": {"Ti": 0.22}}, "list_of_orders": [{"order": "the ground state's order (spins opposed in half of the Ti–Ti pairs at 2.88 Å and all of the bridged Ti–Ti pairs at 4.08 Å)", "energy_meV_per_magnetic_atom": -5.1}, {"order": "no moments", "energy_meV_per_magnetic_atom": 0}]}, "structure": {"cell": {"a": 4.08, "c": 4.482}, "sites": [["Hf", "1a", 0, 0, 0], ["Ti", "2e", 0, 0.5, 0.5], ["Al", "1c", 0.5, 0.5, 0], ["N", "1b", 0, 0, 0.5]], "relaxed_in": "r²SCAN", "starting_structure": "a calculated one from the Alexandria database"}, "ground_state": {"method": "r²SCAN", "program": "dft", "energy_above_hull_meV_per_atom": 77}, "notes_on_the_results": {"notes": ["By their coarse meshes of k-points, the list's energies can be several meV off.", "Spins are opposed in half of the Ti–Ti pairs at 2.89 Å and in all at 4.08 Å. The spins form alternating (110) layers, 2.9 Å apart. The pairs that N bridges at over 140° are Ti–N–Ti at 4.08 Å (180°), all opposed. Only some starts reach its moments, and DFT often gives such a metal moments that the real one lacks, so this one's may not be real.", "This is the lowest state found from eight collinear starts. The list's distances and energies, per Ti, are from rougher runs with fewer k-points, on the structure relaxed from parallel spins. With the two compared states relaxed and with the full k-points, this state lies 5.4 meV per Ti below the state without moments."]}}